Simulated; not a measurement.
{"formula": "Na5Mg2Tl4", "space_group": "P2/m", "property": "electric field gradients and quadrupole couplings", "method": {"name": "r²SCAN", "program": "dft", "known_error": "In our tests on 74 crystals, 83 quadrupole couplings of various elements lay typically 10% from the measured ones, and within 25% four times in five, though small ones can be far off."}, "notes": ["The gradients are for atoms at rest. Vzz is the tensor's principal value of largest size. A coupling is the size of eQVzz/h, for the isotope's tabulated quadrupole moment Q (Stone, IAEA, INDC(NDS)-0833, 2021). A site's number counts its element's sites in the structure's order.", "Spin–orbit coupling is left out, which can move the gradients at and beside Tl. In our tests it moved some heavy elements' by next to nothing, and Bi's in Bi₂Se₃ by over half."], "caution": "Some of these results are doubtful; see the notes after them.", "values": {"sites": {"Na1": {"Vzz_1e21_V_per_m2": 0.93, "asymmetry": 0.64, "Vzz_axis": "at 88° to its shortest bond (to Tl)", "isotope": "23Na", "quadrupole_coupling_size_MHz": 2.34, "highest_NQR_line_MHz": 1.25}, "Na2": {"Vzz_1e21_V_per_m2": -0.55, "asymmetry": 0.36, "Vzz_axis": "at 16° to its shortest bond (to Mg)", "isotope": "23Na", "quadrupole_coupling_size_MHz": 1.39, "highest_NQR_line_MHz": 0.709}, "Na3": {"Vzz_1e21_V_per_m2": -0.44, "asymmetry": 0.27, "Vzz_axis": "at 22° to its shortest bond (to Mg)", "isotope": "23Na", "quadrupole_coupling_size_MHz": 1.12, "highest_NQR_line_MHz": 0.566}, "Mg": {"Vzz_1e21_V_per_m2": 0.55, "asymmetry": 0.74, "isotope": "25Mg", "quadrupole_coupling_size_MHz": 2.63, "highest_NQR_line_MHz": 0.725}, "Tl1": {"Vzz_1e21_V_per_m2": null}, "Tl2": {"Vzz_1e21_V_per_m2": null}}}, "structure": {"cell": {"a": 8.565, "b": 3.442, "c": 10.364, "beta": 95.13}, "sites": [["Na", "1a", 0, 0, 0], ["Na", "2m", 0.0336, 0, 0.3407], ["Na", "2m", 0.3567, 0, 0.8696], ["Mg", "2m", 0.4158, 0, 0.3661], ["Tl", "2n", 0.2768, 0.5, 0.5814], ["Tl", "2n", 0.2898, 0.5, 0.1402]], "relaxed_in": "r²SCAN", "starting_structure": "a calculated one from the Alexandria database"}, "ground_state": {"method": "r²SCAN", "program": "dft", "energy_above_hull_meV_per_atom": 15, "magnetic_order": "none"}, "notes_on_the_results": {"notes": ["In 10²¹ V/m², Vzz comes out as −7.61 (asymmetry 0.03) at Tl1 and −14.5 (asymmetry 0.33) at Tl2. That isn't given as a value, since it changes much with the k-points.", "At Na2, a coarser mesh of k-points changes the gradient by 5%.", "At Mg, a coarser mesh of k-points may change the gradient by up to a quarter, or by 0.04 × 10²¹ V/m² where it is small."]}, "run_times": {"this_property": ["r²SCAN single point with electric field gradients, 2 runs (11 atoms): 12 s (280 k-points) and 23 s (600 k-points) on 16 vCPUs (Intel Xeon)."]}}